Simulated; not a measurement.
{"formula": "SiO2", "space_group": "C2/c", "property": "point defect", "of": {"defect": "As on Si's site", "site": ["Si", "8f", 0.1666, 0.2518, 0.1533]}, "method": {"name": "r²SCAN supercell at one k-point, searched from several starting structures in PBEsol, corrected for its size, and set against HSE06's band edges", "program": "VASP 6.6.1, with our DFT code for the band edges and the permittivity, and pydefect 0.10.1 for the correction", "known_error": "Twenty donors' levels were 0.15 eV from measured ones on average, but the seven deeper than 0.1 eV were 0.4 off and the worst 1.4; formation energies were 0.5 eV off for Schottky and Frenkel pairs, nearly all in halides, and a like calculation of neutral oxygen vacancies was 0.8 eV off."}, "notes": ["The remaining notes are on the crystal's structure and ground state.", "The gap in r²SCAN is typically 20 to 30% too narrow, by our tests."], "caution": "Some of these results are doubtful; see the notes after them.", "values": {"host_band_gap_eV": 7.77, "stable_charges": [1, 0, -1], "transition_levels": [{"charges": "+1/0", "above_valence_band_eV": 4.23, "below_conduction_band_eV": 3.54}, {"charges": "0/-1", "above_valence_band_eV": 4.53, "below_conduction_band_eV": 3.24}], "formation_energy_with_fermi_level_at_valence_band_top_eV": {"+1": -2.27, "0": 1.96, "-1": 6.49}, "formation_energy_with_fermi_level_in_mid_gap_eV": 1.62, "growth_for_these_energies": {"favours_the_defect": "most", "chemical_potentials_from_elements_at_0_K_eV": {"As": -1.51, "Si": -6.86}, "in_equilibrium_with": ["solid AsO₂ from the Materials Project"]}, "unpaired_electrons": {"+1": 0, "0": 1, "-1": 0}, "capture_of_a_carrier": {"charge_before": 0, "captures": "hole", "zero_phonon_line_eV": 4.23, "relaxation_energy_eV": 2.36, "mean_phonon_energy_meV": 63, "huang_rhys_factor": 37.4, "classical_barrier_to_nonradiative_capture_eV": 0.37, "emission_peak_if_radiative_eV": 1.87, "emission_width_at_300_K_eV": 0.99}}, "structure": {"cell": {"a": 13.786, "b": 4.867, "c": 8.708, "beta": 128.84}, "sites": [["Si", "4e", 0, 0.0317, 0.25], ["Si", "8f", 0.1666, 0.2518, 0.1533], ["O", "8f", 0.0638, 0.2249, 0.1853], ["O", "8f", 0.1059, 0.1607, 0.9315], ["O", "8f", 0.2121, 0.4331, 0.6867]], "relaxed_in": "r²SCAN", "starting_structure": "a measured one from the Crystallography Open Database"}, "ground_state": {"method": "r²SCAN", "program": "our DFT code", "energy_above_hull_meV_per_atom": 0, "magnetic_order": "none"}, "notes_on_the_results": {"notes": ["Charges from +1 to −1 were calculated, in a supercell of 72 atoms whose images lie 9.7 Å apart. There, at one mean-value k-point, away from Γ, VASP relaxed 13 defect structures with PBEsol, and then, with r²SCAN, the best at each charge that the defect held. A relaxation stops, often at its first step in the second functional, once it is predicted to gain under 4 meV more in the first or 8 meV in the second, and that gain is counted. One that runs out of steps may have up to 50 meV left. The size correction (after Kumagai and Oba) uses a static permittivity of 4.2 to 4.6 by axis. Of two sites it is on the one that is lowest at a charge of +1, by 0.02 eV in PBEsol. Its other charges were started only there, and on another site its levels may differ.", "Aligned by the mean electrostatic potential, HSE06's valence-band top lies 0.88 eV below r²SCAN's, and its conduction-band bottom 0.30 eV above r²SCAN's, whose gap is 6.60 eV with the supercell's settings. Unless it is said below, a deep level stays put while those edges move, so its depth changes by that edge's shift.", "At a charge of +1, it has 4 O at 1.68 Å, where Si had 4 O at 1.61 Å. At a charge of 0, with one unpaired electron and 86% of the atoms' spin on two O and one As, it has 4 O at 1.74 to 1.87 Å, where Si had 4 O at 1.61 Å, and lies 0.3 Å off the site. At a charge of −1, it has 4 O at 1.80 to 2.07 Å, where Si had 4 O at 1.61 Å, and lies 0.5 Å off the site, and 2 O atoms have moved 0.7 to 0.9 Å off their sites.", "At a charge of 0 the defect can capture a hole from the valence-band top, which frees 4.23 eV. The atoms then move, by 4.4 amu^½ Å in mass-weighted distance, and give 2.36 eV to phonons, so the emission peaks at 1.87 eV. Of that relaxation, 0.37 eV is the correction for the cell's size, mostly for the ions' polarisation beyond it. The motion and its forces are only those within the cell. By the forces that set off that motion, the phonons' mean energy is 63 meV, and so the Huang–Rhys factor is 37. That makes the band 0.91 eV wide at half its height in the cold, and 0.99 eV at 300 K. The two states' parabolas cross 0.37 eV up, which is the classical barrier to capture without light. Any error in HSE06's gap passes into these energies. Stiff modes rule the phonons' mean energy, so the Huang–Rhys factor is a lower bound. The hole is taken from its band's edge, though by this method it first traps itself in this crystal, by 0.71 eV, which would lower the zero-phonon line by as much. In our tests in GaN, this method's emission peaks were 0.15 to 0.9 eV too low.", "O₂ is taken as no richer than at 1000 K and 1 bar, and all else is at 0 K. With the Fermi level less than 2.27 eV above the valence-band top, or less than 1.28 eV below the conduction-band bottom, its energy is below zero, so it would form until it had pushed the Fermi level back.", "Only the nearest neighbours are listed, so longer bonds may be left out. HSE06 often makes so wide a gap too narrow, by a few tenths of an eV or, in the widest, by over 2 eV, so levels may lie further from one edge or both than is given, and one just inside the true gap may be missed. The edges' error also passes into the formation energies of charged states, and of those with a shallow or localised carrier.", "Another form of this crystal is 2 meV per atom lower, so this one may be unstable to a distortion that this supercell can't hold."]}, "run_times": {"this_property": ["Our DFT code, r²SCAN single point (18 atoms, 45 k-points): 8 s on 4 vCPUs (AMD EPYC).", "Our DFT code, HSE06 single point with band energies (18 atoms, 30 k-points, bands at 1 k-point): 49 s on 16 vCPUs (AMD EPYC).", "Our DFT code, r²SCAN single point with band energies (18 atoms, 108 k-points, bands at 4 k-points): 11 s on 4 vCPUs (AMD EPYC).", "Our DFT code, r²SCAN DFPT Γ-point phonons, permittivity and Born charges with their ground state (18 atoms, 45 k-points, further k-points of its own for the field's response): 22 s on 16 vCPUs (AMD EPYC).", "pydefect, finite-size charge corrections, 14 runs: 2 to 3 s each on 4 vCPUs (Intel Xeon), summing to 32 s.", "Its runs, timed or not, include those on the perfect crystal, and any on an element, but not those behind its hull of competing phases."]}}